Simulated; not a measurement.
{"series": "Zn0.67Mg0.33O with 4 X on cation sites and 2 cation vacancies, in a cell of 48 formula units, stress-free", "what_changes": "the element X", "about": "These values are gathered from the members' own records, and the series may have further members that aren't given here. A pair of members is compared in the methods that have both. The methods disagree on it if two put it in opposite orders, each by more than any stated margin, and it's otherwise too close to tell if one is within that margin. Signs are counted likewise. A percentage is null where the mean size is within the margin. Agreement between methods doesn't show that they're right.", "quantities": [{"quantity": "the rock salt phase's energy over the wurtzite phase's, in meV per formula unit"}, {"quantity": "the wurtzite phase's gap, in eV", "methods_and_checks": ["DFT, from structures that the learned potential PET-MAD proposed. Each semilocal functional has its own relaxations, and any other method is a single point on those of r²SCAN+rVV10. The gap counts a defect's level. The nearest checks against measurements follow. The HSE06 gap, against AlScN, AlBN, AlYN and ZnMgO films: 12% off on 13 values (mark 10%); the changes are 39% off; 7 of 8 go the right way. This missed our marks."], "agreement": {"margin": 0.03, "all methods": {"on_each_pair's_order": {"agree": 14, "disagree": 0, "too_close_to_tell": 1}}}}, {"quantity": "the barrier to uniform reversal by the layered hexagonal structure, in meV per formula unit"}, {"quantity": "the barrier on the lowest free path found, in meV per formula unit"}, {"quantity": "the polarisation that reverses by the layered hexagonal structure, in μC/cm²", "methods_and_checks": ["DFT, from structures that the learned potential PET-MAD proposed. Each semilocal functional has its own relaxations, and any other method is a single point on those of r²SCAN+rVV10. The nearest checks against measurements follow, for r²SCAN+rVV10. The polarisation, against the remanent one of AlScN, AlBN, AlYN, AlGdN, GaScN and ZnMgO films: 7% off on 15 values (mark 10%); the changes are 37% off; 6 of 6 go the right way. This met our marks."], "agreement": {"margin": 0.3, "all methods": {"on_each_pair's_order": {"agree": 15, "disagree": 0}}}}]}